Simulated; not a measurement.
{"material": "amorphous As₁₅Se₈₅", "nominal_atomic_percent": {"As": 15.0, "Se": 85.0}, "how_its_cells_were_made": "A learned potential (a NEP) cooled 6 melts of about 100 atoms (starting temperature 1200 K) at 0.7 K/ps, under 0.3 GPa, and another, PET-MAD, annealed them. VASP, in r²SCAN+rVV10 without spin, then relaxed each glass's atoms and volume at 0 K. The melts were cooled under a load, which was chosen to bring six trial glasses near their measured densities. So fast a quench leaves more disorder than a real glass has, and the composition may really crystallise or unmix.", "cell": "Number 2 of 6. One cell's values scatter about the glass's.", "atoms_in_the_cell": {"As": 14, "Se": 83}, "structure": {"method": "A learned potential's quench, last relaxed in r²SCAN+rVV10 by our DFT code.", "cubic_cell_side_angstrom": 14.425, "positions_angstrom": {"As": [[7.62, 4.56, 1.72], [6.98, 6.91, 12.38], [2.52, 1.14, 5.43], [11.63, 9.79, 11.92], [1.73, 9.08, 3.27], [4.72, 4.33, 13.51], [4.33, 4.63, 3.86], [1.13, 11.33, 8.51], [6.78, 7.6, 2.81], [10.62, 12.34, 5.97], [1.84, 10.34, 12.02], [4.42, 10.52, 9.63], [2.3, 5.05, 8.28], [3.57, 13.8, 12.25]], "Se": [[9.16, 3.7, 3.43], [6.89, 3.61, 12.69], [0.09, 13.21, 7.31], [7.87, 6.91, 4.87], [3.06, 11.11, 3.2], [10.19, 7.12, 4.39], [6.85, 9.3, 12.28], [9.45, 8.12, 0.85], [1.52, 5.36, 6.02], [9.23, 14.17, 5.29], [12.51, 13.51, 9.77], [7.45, 12.34, 7.97], [3.88, 11.46, 12.8], [6.56, 9.91, 3.5], [10.76, 1.74, 12.76], [5.46, 3.43, 2.11], [3.68, 7.04, 7.93], [5.39, 14.36, 13.76], [2.69, 14.31, 9.04], [0.39, 14.16, 1.91], [5.46, 5.89, 6.93], [4.98, 10.71, 1.93], [0.5, 4.75, 11.43], [2.47, 0.74, 1.51], [11.8, 8.05, 0.75], [13.01, 1.09, 12.91], [4.78, 14.27, 10.21], [11.33, 1.56, 7.22], [7.72, 13.01, 3.9], [0.29, 5.83, 9.24], [7.77, 14.22, 1.92], [2.07, 5.42, 0.84], [13.67, 0.93, 10.68], [10.88, 3.93, 11.93], [6.09, 2.94, 9.01], [2.03, 4.73, 3.1], [12.42, 5.03, 5.32], [8.01, 12.5, 11.78], [6.46, 9.27, 9.95], [9.03, 6.49, 13.59], [8.11, 2.83, 0.15], [0.5, 11.22, 0.46], [12.19, 12.04, 12.65], [13.77, 1.27, 3.34], [0.86, 8.97, 1.02], [13.55, 9.92, 8.52], [4.56, 7.02, 3.51], [12.59, 11.54, 0.49], [2.77, 8.92, 10.31], [11.97, 3.57, 8.36], [10.27, 10.38, 10.04], [11.06, 8.57, 6.01], [14.32, 3.67, 5.78], [13.26, 6.38, 3.58], [6.22, 2.04, 5.3], [11.24, 7.31, 8.01], [2.67, 1.82, 7.72], [13.56, 8.96, 10.64], [5.44, 12.18, 6.79], [7.24, 0.2, 12.35], [8.89, 10.85, 6.88], [9.63, 8.18, 9.47], [2.15, 1.88, 13.89], [8.6, 11.55, 13.91], [0.98, 12.23, 10.75], [11.0, 11.22, 3.85], [10.28, 1.91, 2.39], [0.73, 3.7, 14.41], [10.1, 3.99, 9.72], [9.56, 13.32, 0.63], [4.73, 0.29, 4.81], [1.66, 13.28, 5.54], [13.27, 11.8, 3.82], [4.16, 4.73, 11.15], [12.5, 2.64, 1.9], [7.18, 1.62, 7.41], [12.38, 5.86, 1.42], [5.27, 6.64, 14.05], [6.9, 5.12, 8.61], [2.27, 3.31, 11.02], [4.69, 9.97, 7.29], [0.06, 10.0, 4.78], [10.58, 0.16, 8.92]]}}, "density": {"method": "The volume that VASP's r²SCAN+rVV10 gave after the learned potential's quench.", "known_error": "It was about 4% under the measured density in 32 chalcogenide glasses and films.", "g_per_cm3": 4.21}, "thermal_conductivity": {"method": "Calculated by the harmonic theory of Allen and Feldman, in r²SCAN+rVV10 without spin, by our plane-wave PAW DFT code. That relaxed the cell's atoms again at its volume, to 0.003 eV/Å, and found its force constants by perturbation theory, at 300 eV and Γ. They were interpolated to 4×4×4 wavevectors, with the long-ranged forces of the Born charges. A mode's diffusivity sums its couplings to the others by the heat flux, and we gave that sum's delta function a Gaussian's standard deviation of 0.36 meV, which is four spacings of the lower half of the modes. The modes have Bose–Einstein statistics, and the structure is frozen at every temperature. Anharmonicity, the long free paths of sound waves, any electrons' heat and a film's interfaces are left out.", "known_error": "It usually reads low, and it failed its check on changes. For about 35 chalcogenide glasses and films at room temperature, it gave a median of about 0.75 of the measured value, and 0.6 to 1.15 for eight in ten. Most bulk selenides read about 0.7, as did Ge₂Sb₂Te₅, the best-measured film, while one laboratory's films and two Te-rich glasses mostly read high. It followed the changes among bulk Ge–Ga–Se glasses, but among like tellurides it did worse than assuming none. Other temperatures are unchecked, and many such glasses soften or crystallise below 600 K.", "cautions": ["Some of these results are doubtful; see the notes after them."], "at_300_k_w_per_m_k": 0.134, "along_x_y_and_z_at_300_k_w_per_m_k": [0.153, 0.109, 0.14], "by_temperature_w_per_m_k": {"100 K": 0.122, "150 K": 0.129, "200 K": 0.132, "250 K": 0.133, "300 K": 0.134, "400 K": 0.135, "500 K": 0.135, "600 K": 0.136}, "notes_on_the_results": {"cautions": ["In this cell, some interpolated modes away from Γ are imaginary, and are left out."]}}, "dielectric_response": {"method": "Perturbation theory in r²SCAN+rVV10 by our DFT code, on one shifted k-point, with the ions' part from the harmonic modes at Γ. One soft mode can dominate that part in a cell.", "known_error": "These weren't checked against measurements, and defect levels in a quenched cell's gap can inflate them. In 99 chalcogenide cells the electronic constant was a median 6% above that of a method in VASP, and the static one 9%. In this cell, the program warned that the k-points may be too few for this response.", "electronic_dielectric_constant": 7.29, "static_dielectric_constant": 8.91, "mean_born_charges_e": {"As": 1.53, "Se": -0.26}}, "run_times": ["r²SCAN+rVV10 relaxation, perturbation theory with a field and Allen–Feldman sums in our DFT code (97 atoms): 1,416 s on 16 vCPUs (AMD EPYC)."]}